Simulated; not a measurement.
{"formula": "BiS2", "space_group": "C2/m", "property": "Seebeck coefficient against doping and temperature", "of": {"carriers": "electrons"}, "method": {"name": "Boltzmann equation at a constant relaxation time, on r²SCAN's bands with spin–orbit coupling and without rVV10", "program": "The DFT code and BoltzTraP2 26.3.1", "known_error": "In our only tests with gaps over 1 eV in r²SCAN, on three oxides and TiCoSb, whose gaps reach 2.2 eV, it fell short of all 14 measured coefficients, typically by a third."}, "notes": ["BoltzTraP2 interpolated the bands from 590 k-points that symmetry leaves distinct, and misses further points near the edges by about 1 meV.", "Each mass is that of one parabolic band with as many electrons and the same conductivity or Seebeck coefficient. Those are of the electrons alone, and count the undoped crystal's own among them.", "The values without an axis are for grains of all orientations side by side. In so low a symmetry the axes are the conductivity's principal ones, which are found anew at each doping and temperature.", "While one sign of carrier conducts, the coefficient depends on how the relaxation time changes with energy, and not on its length. The second set of values has scattering in proportion to the density of states, which in doped crystals missed measurements by more, nearly always falling short, and sometimes had the wrong sign.", "The highest power factor is sought among the dopings of 10¹⁷ to 10²¹ per cm³ that give the coefficient the carriers' own sign, and leave the Fermi level within 0.5 eV of the gap.", "Doping only moves the Fermi level in the static crystal's bands, which is crude at 10²¹ per cm³. Phonon drag and polarons are left out, and whether the crystal can be so doped or so heated isn't calculated.", "The remaining notes are on the crystal's structure and ground state.", "A crystal with this formula and space group has been made, but this one began from another, predicted structure, and needn't have the same arrangement of atoms.", "Without spin–orbit coupling, the gap in r²SCAN+rVV10 of a compound of Pb, Bi or Po can be far wider than the real one, as it is in PbTe and Bi₂Te₃.", "With spin–orbit coupling a gap in r²SCAN+rVV10 is usually too narrow, so it needn't be nearer the real one than the gap without."], "caution": "Some of these results are doubtful; see the notes after them.", "values": {"net_doping_per_cm3": [1e+18, 1e+19, 1e+20, 1e+21], "seebeck_coefficient_microvolt_per_K": {"300 K": [-518, -322, -142, -27], "600 K": [-603, -405, -213, -58], "900 K": [-545, -451, -257, -87]}, "seebeck_coefficient_with_scattering_by_density_of_states_microvolt_per_K": {"300 K": [-462, -268, -100, 6], "600 K": [-552, -354, -166, -15], "900 K": [-573, -401, -208, -41]}, "seebeck_coefficient_by_axis_microvolt_per_K": {"best conducting": {"300 K": [-515, -319, -140, -32], "600 K": [-603, -405, -213, -62], "900 K": [-556, -452, -259, -88]}, "second": {"300 K": [-505, -308, -127, -21], "600 K": [-586, -388, -198, -54], "900 K": [-511, -437, -247, -91]}, "third": {"300 K": [-579, -382, -183, -12], "600 K": [-637, -438, -234, -44], "900 K": [-554, -466, -266, -78]}}, "conductivity_over_relaxation_time_1e18_per_ohm_m_s": {"300 K": [0.058, 0.57, 5.5, 37], "600 K": [0.051, 0.51, 4.9, 34], "900 K": [0.054, 0.44, 4.3, 31]}, "conductivity_over_relaxation_time_by_axis_1e18_per_ohm_m_s": {"best conducting": {"300 K": [0.11, 1.1, 10, 71], "600 K": [0.097, 0.97, 9.3, 67], "900 K": [0.1, 0.84, 8.1, 61]}, "second": {"300 K": [0.047, 0.46, 4.1, 24], "600 K": [0.036, 0.36, 3.4, 22], "900 K": [0.036, 0.29, 2.8, 20]}, "third": {"300 K": [0.015, 0.16, 2.0, 15], "600 K": [0.02, 0.21, 2.1, 14], "900 K": [0.024, 0.2, 1.9, 13]}}, "undoped_seebeck_coefficient_microvolt_per_K": {"600 K": -316, "900 K": -207}, "undoped_seebeck_coefficient_with_scattering_by_density_of_states_microvolt_per_K": {"600 K": -846, "900 K": -569}, "undoped_seebeck_coefficient_by_axis_microvolt_per_K": {"best conducting": {"600 K": -346, "900 K": -246}, "second": {"600 K": -154, "900 K": -16}, "third": {"600 K": -500, "900 K": -363}}, "undoped_conductivity_over_relaxation_time_1e18_per_ohm_m_s": {"600 K": 0.00046, "900 K": 0.027}, "undoped_conductivity_over_relaxation_time_by_axis_1e18_per_ohm_m_s": {"best conducting": {"600 K": 0.00085, "900 K": 0.05}, "second": {"600 K": 0.00035, "900 K": 0.02}, "third": {"600 K": 0.00017, "900 K": 0.012}}, "undoped_carriers_of_each_sign_per_cm3": {"600 K": 6000000000000000.0, "900 K": 4.1e+17}, "fermi_level_above_the_conduction_band_bottom_eV": {"300 K": [-0.09, -0.03, 0.05, 0.26], "600 K": [-0.24, -0.12, 0.02, 0.25], "900 K": [-0.4, -0.23, -0.04, 0.23]}, "conductivity_mass_in_electron_masses": {"300 K": [0.49, 0.49, 0.51, 0.76], "600 K": [0.55, 0.55, 0.57, 0.82], "900 K": [0.63, 0.64, 0.66, 0.9]}, "seebeck_mass_in_electron_masses": {"300 K": [1.2, 1.2, 1.2, 0.9], "600 K": [1.2, 1.2, 1.2, 0.98], "900 K": [1.1, 1.1, 1.1, 1.0]}, "highest_power_factor_over_relaxation_time_1e10_W_per_m_K2_s": {"300 K": 11, "600 K": 24, "900 K": 34}, "doping_at_that_power_factor_per_cm3": {"300 K": 1e+20, "600 K": 2e+20, "900 K": 3e+20}, "seebeck_coefficient_at_that_power_factor_microvolt_per_K": {"300 K": -144, "600 K": -162, "900 K": -171}, "gap_of_these_bands_eV": 1.1}, "structure": {"cell": {"a": 14.992, "b": 4.052, "c": 5.616, "beta": 110.62}, "sites": [["Bi", "4i", 0.1539, 0, 0.0991], ["S", "4i", 0.2122, 0, 0.7136], ["S", "4i", 0.4789, 0, 0.1613]], "relaxed_in": "r²SCAN+rVV10", "starting_structure": "a calculated one from the Alexandria database"}, "ground_state": {"method": "r²SCAN+rVV10", "program": "dft", "energy_above_hull_meV_per_atom": 48, "magnetic_order": "none"}, "notes_on_the_results": {"notes": ["The undoped crystal's own electrons and holes change the coefficient by 10 μV/K or more up to 10¹⁸ per cm³ at 900 K, and the second set's often at heavier doping and lower temperature too. Those values hang on the gap, and on giving electrons and holes the same relaxation time. r²SCAN usually makes a gap too narrow. HSE06 gives these bands a gap of 1.47 eV.", "The bands have a gap of 1.10 eV, against a gap of 1.36 eV without spin–orbit coupling.", "Within 0.3 eV of their bottom, the conduction bands have minima at a point near k = (0.73, 0, 0.19) (2 valleys) and at a point near k = (0.12, 0, −0.32) (2 valleys, 0.04 eV higher). Here k is in the reciprocal axes of the conventional cell. Valleys with a barrier of under 15 meV between them count as one.", "The undoped values hang on the gap, and the coefficient above all on the assumption that electrons and holes have the same relaxation time. At 600 K they hold only for a perfect crystal, since a real one's defects can outnumber so few carriers. At 600 K the coefficient can be tens of μV/K off, since the sums count no state over 18 kT from the Fermi level. At 300 K the gap is too wide for the sums to give them.", "The remaining notes are on the crystal's structure and ground state.", "Another structure of this formula, one from the Materials Project in space group C2/m too but with its atoms arranged differently, lies 36 meV per atom below the crystal."]}, "run_times": {"this_property": ["r²SCAN single point, 2 runs (6 atoms): 5 s (64 k-points) and 6 s (243 k-points) on 4 vCPUs (AMD EPYC).", "r²SCAN single point with band energies, 4 runs (6 atoms, 64 k-points): from 5 s (bands at 41 k-points) to 8 s (bands at 67 k-points) on 4 vCPUs (AMD EPYC), summing to 26 s.", "r²SCAN+SOC single point with band energies, 3 runs (6 atoms, 64 k-points): from 10 s (bands at 70 k-points) to 29 s (bands at 297 k-points) on 16 vCPUs (AMD EPYC), summing to 61 s.", "BoltzTraP2, band interpolation and Boltzmann transport (6 atoms, 6 bands, 590 irreducible k-points): 8 s on 4 vCPUs (AMD EPYC).", "BoltzTraP2, band interpolation and search for valleys (6 atoms, 6 bands, 590 irreducible k-points): 5 s on 4 vCPUs (AMD EPYC).", "Together these used 20 vCPU-minutes."]}}